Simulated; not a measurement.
{"material": "amorphous Sc₂O₃", "defect": "Hf in place of Sc", "method": "These results are calculated by density functional theory, in the hybrid HSE06 unless a key names another functional. The film is modelled by 6 periodic cells, with no surface, which were chosen from 11 for a low energy and a wide gap. First the learned potential PET-MAD-S 1.6 quenched them from the melt at about 300 K/ps, with springs to keep hot anions from pairing. r²SCAN then aged each by keeping whichever of over 100 local disturbances lowered it, and r²SCAN+rVV10 relaxed it to zero stress. Plain r²SCAN then relaxed its atoms once more. Each site is a random Sc atom of a cell. The film only relaxes about the defect, and isn't melted or annealed with it, so an impurity that was there during growth may be bonded otherwise. Our plane-wave PAW DFT code relaxed each charge at fixed volume and spin, first in r²SCAN (500 eV) from distorted starts and from the neighbouring charges' structures, and then in HSE06 (450 eV) from the best of those, at Γ. Spin–orbit coupling and zero-point motion are left out. Charged cells have Kumagai and Oba's correction, and vertical levels that of Gake et al., both in our own code, with the film's dielectric constants from perturbation theory in r²SCAN, at Γ in one to three of its cells.", "known_error": "In our tests, mostly on vacancies, H and main-group guests in oxides and nitrides, a site's thermodynamic level in HSE06 moved by 0.05 eV in VASP at the same structures (root mean square), by 0.2 in a cell four times as large, and by 0.2 with 60% more starts, which moved a mean of six sites by 0.1. Most hardly moved, and a few by 1 eV or more. Those starts moved HSE06's vertical levels by 0.4 eV, and formation energies in both HSE06 and r²SCAN by 0.2, apart from two sites in Si₃N₄. Where we compared them, HSE06's gaps of such cells lay from about 1.5 eV under measured ones (SiO₂ and AlN) to about 1 over (Nb₂O₅), so whether a level near an edge is in a real film's gap isn't settled.", "check_against_measurements": "In HSE06, eleven vertical levels in amorphous oxides were 0.9 eV from measured absorption, photoemission and detrapping energies (root mean square), which misses our bar of 0.6, though an absorption also has the attraction that these leave out. The error in a change was 1.2 eV, against 2.1 for predicting none. HSE06's thermodynamic levels in two silicate glasses failed against redox potentials in melts: under 80% of pairs were in order, and changes were worse than predicting none. A melt compensates each charge and these cells don't, and the errors follow the defect's charge, by about 1 eV for each unit.", "definitions": "A level is the Fermi level at which two relaxed charges are equal in energy, whatever barrier lies between them. A vertical level keeps the atoms of its first charge, and has no attraction between electron and hole. Each method's edges are its own highest filled and lowest empty levels of the same cell with nothing added. They can be tail states, and they and the film's own traps can lie on the miscoordinated atoms that a fast quench leaves. U is the level at which a charge gains an electron less that at which it loses one. It is given only at sites where every carrier is on or beside the defect, and the spin on the Hf changes in both steps with no bond between anions made or broken, so its mean needn't be the difference of the mean levels. A carrier counts as spread if under about half of it lies in a sphere of 15 atoms' volume. So small a cell can't hold a shallow, hydrogen-like state. A state with no unpaired electron is spin-restricted. Each method has its own state of each charge, which is the lowest that it found, except that one with a spread carrier has to be 0.7 eV lower to count, and one with a carrier trapped elsewhere 0.5 eV. Charges that weren't tried can be lower, as the film itself can trap further carriers. A bond is any contact within 0.45 Å of the covalent radii's sum that no third atom bridges at over 80°. Formation energies have the Fermi level at the method's own valence edge, and exchange atoms with hcp Hf and hcp Sc. They leave out what the glass itself gained, where undoing the defect shows a gain. If the Hf held all the change, its formal valence would be the charge plus 3. An atom's spin or share is that in its Voronoi cell.", "charges_tried": ["+1", "0", "−1"], "site": "2 of 6", "place_angstrom": [6.18, 7.11, 0.94], "bonds_of_the_Sc_that_was_there_in_r2scan": "O at 2.02, O at 2.06, O at 2.09, O at 2.09, O at 2.18, O at 2.22 Å", "the_host_cells_atoms_by_number_of_bonds_in_r2scan": {"O": {"3": 11, "4": 45, "5": 7}, "Sc": {"5": 8, "6": 30, "7": 4}}, "structure_before_relaxing_made_from_the_r2scan_host": {"lattice_angstrom": [[10.679, -0.24, -0.028], [-0.235, 10.701, 0.098], [-0.025, 0.101, 10.913]], "positions_angstrom": {"O1": [5.92, 8.95, 7.25], "O2": [6.5, 0.96, 1.56], "O3": [4.73, 3.15, 10.09], "O4": [3.81, 9.25, 5.46], "O5": [9.81, 4.94, 9.51], "O6": [1.84, 2.61, 9.66], "O7": [7.62, 6.35, 4.8], "O8": [2.94, 4.02, 7.15], "O9": [4.9, 6.62, 2.49], "O10": [10.43, 7.69, 9.77], "O11": [0.27, 3.4, 7.5], "O12": [9.78, 7.19, 1.46], "O13": [8.66, 9.43, 6.65], "O14": [5.4, 3.87, 2.18], "O15": [4.37, 1.11, 4.86], "O16": [0.79, 4.89, 5.34], "O17": [3.0, 8.47, 8.51], "O18": [10.64, 4.6, 1.45], "O19": [6.37, 9.04, 4.39], "O20": [2.04, 5.55, 9.33], "O21": [6.69, 1.15, 6.98], "O22": [1.56, 1.5, 5.84], "O23": [7.28, 8.79, 1.49], "O24": [6.85, 0.42, 9.81], "O25": [7.48, 5.99, 2.14], "O26": [5.34, 8.42, 10.46], "O27": [2.29, 5.14, 2.94], "O28": [6.1, 3.7, 5.0], "O29": [8.24, 4.05, 6.85], "O30": [1.29, 0.36, 8.32], "O31": [7.5, 6.68, 7.44], "O32": [1.8, 9.59, 10.68], "O33": [0.9, 9.57, 5.97], "O34": [9.41, 0.89, 8.47], "O35": [2.54, 3.85, 0.85], "O36": [9.06, 3.63, 4.31], "O37": [9.48, 1.37, 5.72], "O38": [9.7, -0.19, 11.23], "O39": [3.92, 1.31, 7.78], "O40": [8.08, 3.59, 1.12], "O41": [8.03, 8.69, 9.21], "O42": [1.45, 1.08, 0.92], "O43": [2.27, 7.43, 3.95], "O44": [7.36, 2.96, 9.67], "O45": [1.53, 10.26, 3.21], "O46": [9.19, 9.48, 3.32], "O47": [4.82, 6.32, 5.17], "O48": [4.97, 6.29, 7.97], "O49": [2.33, 6.69, 6.5], "O50": [10.19, 6.74, 4.07], "O51": [10.32, 6.41, 6.93], "O52": [7.57, 6.5, 10.36], "O53": [10.01, 2.49, 10.49], "O54": [8.98, 1.26, 2.2], "O55": [6.88, 1.05, 4.25], "O56": [2.14, 6.92, 0.93], "O57": [3.67, 1.61, 2.14], "O58": [4.33, 9.41, 2.17], "O59": [0.57, 2.4, 3.29], "O60": [5.45, 3.69, 7.64], "O61": [4.99, 5.65, 10.79], "O62": [4.11, 0.42, 10.58], "O63": [3.42, 3.53, 4.47], "Sc64": [9.56, 3.13, 2.46], "Sc65": [4.39, 2.8, 6.05], "Sc66": [9.19, 6.71, 8.6], "Sc67": [9.34, 5.32, 5.41], "Sc68": [2.61, 10.26, 1.5], "Sc69": [2.02, 2.23, 7.72], "Sc70": [4.03, 4.77, 8.87], "Sc71": [5.4, 2.01, 3.08], "Sc72": [3.97, 7.75, 6.91], "Sc73": [6.36, 5.16, 6.64], "Sc74": [5.76, 1.93, 8.77], "Sc75": [3.26, 2.12, 0.15], "Sc76": [9.01, 8.55, 0.05], "Sc77": [5.55, 10.08, 0.5], "Sc78": [1.72, 7.7, 9.99], "Sc79": [8.94, 5.42, 0.62], "Sc80": [-0.39, 10.89, 6.84], "Sc81": [1.17, 5.24, 7.44], "Sc82": [2.37, 3.09, 2.8], "Sc83": [7.77, 2.39, 5.55], "Sc84": [7.61, 10.4, 8.22], "Sc85": [0.82, 4.22, 10.56], "Sc86": [7.37, 8.13, 5.98], "Sc87": [0.87, 7.71, 5.48], "Sc88": [8.61, 7.55, 3.05], "Sc89": [3.53, 5.56, 1.33], "Sc90": [5.51, 10.53, 5.68], "Sc91": [6.29, 7.58, 8.94], "Sc92": [2.85, 10.33, 9.07], "Sc93": [9.14, 3.12, 8.57], "Sc94": [0.04, 0.42, 2.34], "Sc95": [6.23, 3.95, 0.29], "Sc96": [0.89, 6.57, 2.48], "Sc97": [4.29, 8.16, 3.73], "Sc98": [7.44, 10.43, 3.02], "Sc99": [6.1, 5.31, 3.58], "Sc100": [2.54, -0.04, 4.89], "Sc101": [2.83, 5.45, 4.86], "Sc102": [0.22, 2.91, 5.29], "Sc103": [8.21, 1.5, 0.21], "Sc104": [0.36, 1.0, 10.06], "Hf105": [6.18, 7.11, 0.94]}}, "gap_in_hse06_ev": 5.66, "gap_in_r2scan_ev": 4.41, "levels": [{"charges": "+1/0", "above_valence_edge_in_hse06_ev": 5.09, "below_conduction_edge_in_hse06_ev": 0.58, "above_valence_edge_in_r2scan_ev": 4.19}, {"charges": "0/−1", "above_valence_edge_in_hse06_ev": 4.78, "below_conduction_edge_in_hse06_ev": 0.89, "above_valence_edge_in_r2scan_ev": 4.04}, {"charges": "+1/−1", "above_valence_edge_in_hse06_ev": 4.93, "below_conduction_edge_in_hse06_ev": 0.73, "above_valence_edge_in_r2scan_ev": 4.12}], "u_by_charge_in_hse06_ev": {"0": -0.31}, "states_in_hse06": [{"charge": "+1", "unpaired_electrons": 0, "lowest_of_the_charges_tried_at_fermi_levels": "below 4.93 eV", "formation_energy_in_r2scan_ev": -2.3, "correction_included_in_hse06_ev": 0.27, "bonds_of_the_added_Hf": "O at 2.01, O at 2.05, O at 2.06, O at 2.08, O at 2.11, O at 2.17 Å", "unpaired_electrons_tried_in_either_method": [0], "starts": {"HSE06": 1, "r²SCAN": 8}, "largest_force_ev_per_angstrom": 0.014}, {"charge": "0", "unpaired_electrons": 1, "carriers": "on or beside the defect", "formation_energy_in_r2scan_ev": 1.89, "bonds_of_the_added_Hf": "O at 2.00, O at 2.07, O at 2.08, O at 2.11, O at 2.14, O at 2.31 Å", "atoms_with_most_spin": [{"atom": "Sc76", "spin": 0.24, "from_the_added_atom_angstrom": 3.3, "bonds": "O at 1.98, O at 2.04, O at 2.06, O at 2.07, O at 2.49 Å"}, {"atom": "Sc79", "spin": 0.22, "from_the_added_atom_angstrom": 3.1, "bonds": "O at 2.08, O at 2.11, O at 2.14, O at 2.18, O at 2.20, O at 2.29 Å"}, {"atom": "Hf105", "spin": 0.16}], "other_minima": [{"uncorrected_energy_over_this_in_hse06_ev": -0.31, "unpaired_electrons": 1, "carriers": "some trapped elsewhere in the film"}], "unpaired_electrons_tried_in_either_method": [1], "starts": {"HSE06": 2, "r²SCAN": 8}, "largest_force_ev_per_angstrom": 0.048, "relaxed_positions_of_atoms_that_moved_over_0.15_angstrom": {"O12": [9.9, 7.26, 1.51], "O41": [8.01, 8.51, 9.3], "O52": [7.23, 6.01, 10.3], "O61": [4.84, 5.7, 10.77], "Sc76": [9.18, 8.55, 0.07], "Sc95": [6.32, 4.06, 0.12]}}, {"charge": "−1", "unpaired_electrons": 0, "carriers": "on or beside the defect", "lowest_of_the_charges_tried_at_fermi_levels": "above 4.93 eV", "formation_energy_in_r2scan_ev": 5.94, "correction_included_in_hse06_ev": -0.09, "bonds_of_the_added_Hf": "O at 2.09, O at 2.09, O at 2.10, O at 2.11, O at 2.14, O at 2.27 Å", "other_minima": [{"uncorrected_energy_over_this_in_hse06_ev": 0.38, "unpaired_electrons": 2, "carriers": "some trapped elsewhere in the film"}], "unpaired_electrons_tried_in_either_method": [0, 2], "starts": {"HSE06": 2, "r²SCAN": 13}, "largest_force_ev_per_angstrom": 0.036, "relaxed_positions_of_atoms_that_moved_over_0.15_angstrom": {"O7": [7.55, 6.26, 4.98], "O10": [10.5, 7.79, 9.67], "O25": [7.51, 6.06, 2.34], "O32": [1.93, 9.5, 10.72], "O40": [8.01, 3.44, 1.23], "O41": [8.05, 8.89, 9.13], "O52": [7.8, 6.84, 10.33], "Sc79": [8.75, 5.32, 0.59], "Sc91": [6.38, 7.75, 8.86], "Hf105": [6.24, 6.83, 0.85]}}]}